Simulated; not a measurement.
{"formula": "Ru3Ir5", "space_group": "Cmmm", "property": "optical response and colour of a metal", "method": {"name": "r²SCAN", "program": "dft", "known_error": "In our tests on 21 metals, its reflectance near 633 nm missed the measured one by 4 percentage points in the median, but by 19 to 28 in copper, TiN and AuAl₂, and in an earlier test by 38 in VN."}, "notes": ["The spectrum is that of independent particles, without local fields or spin–orbit coupling. The free electrons' damping isn't calculated, but taken as 0.1 eV. The transitions between bands are smeared by 0.1 eV, and their lifetimes, which would smooth peaks and dips, are left out.", "A reflectance is a flat surface's at normal incidence, and the colour is that of its mirror reflection in daylight. They and ε are means over polarisations. The film is free-standing and has that mean ε, and the sunlight is AM1.5G. The sphere is far smaller than the wavelength, and a value for a range is a mean over photon energy.", "The lowest plasmon is taken as the first energy at which ε₁ rises through zero with an ε₂ under 2, or under 5 if that zero is sharp."], "structure": {"cell": {"a": 7.636, "b": 7.65, "c": 3.816}, "sites": [["Ru", "2a", 0, 0, 0], ["Ru", "4h", 0.2483, 0, 0.5], ["Ir", "2b", 0.5, 0, 0], ["Ir", "4e", 0.25, 0.25, 0], ["Ir", "4j", 0, 0.2486, 0.5]], "relaxed_in": "r²SCAN", "starting_structure": "a calculated one from the Alexandria database"}, "values": {"unscreened_plasma_energy_of_free_electrons_eV": 9.48, "least_unscreened_plasma_energy_over_polarisations_eV": 9.36, "polarisation_of_plasmon_and_onset": "none, as they are those of the mean ε", "lowest_plasmon_eV": null, "interband_onset_eV": null, "reflectance_percent": {"450 nm": 75, "550 nm": 74, "633 nm": 75, "650 nm": 75}, "permittivity_at_633_nm": {"ε1": -24, "ε2": 43}, "interband_ε2": {"0.5 eV": 58, "0.75 eV": 51, "1 eV": 52, "1.25 eV": 45, "1.5 eV": 43, "2 eV": 41, "3 eV": 21, "5 eV": 6.2}, "plasmonic_quality_−ε1/ε2_at_633_nm": 0.56, "colour_CIELAB": {"L*": 89, "a*": 1, "b*": 0, "C*": 1}, "sunlight_absorbed_by_an_opaque_piece_percent": 21, "daylight_through_a_10_nm_film_percent": 8, "width_of_hyperbolic_range_eV": 0.0, "absorption_of_a_small_sphere_in_water_um2_per_um3": {"400 to 700 nm": 6.5, "700 to 1350 nm": 2.0}, "mean_interband_ε2_from_800_to_2500_nm": 49}, "ground_state": {"method": "r²SCAN", "program": "dft", "energy_above_hull_meV_per_atom": 11, "magnetic_order": "none"}, "notes_on_the_results": {"notes": ["The free electrons' plasma energy is 9.48 eV (9.6 along a, 9.4 along b and 9.4 along c). The mean ε₁ first rises through zero at 9.43 eV, but with an ε₂ of 2.8 that is too damped to count as a plasmon. With such a loss a zero counts only if its width is under a fifth of its energy, and this one's width is 4.58 eV. The mean ε has no plasmon up to 24 eV.", "The mean ε₂ of the transitions between bands is already over 1 at 0.3 eV, the lowest energy that is looked at, so no onset is given.", "The absorption of a small sphere of it in water has no strong, clear peak between 0.5 and 5 eV, but rises to 34 μm² per μm³ by 5 eV. The sphere's plasmon needs ε₁ near −3.5 and a small ε₂."]}, "run_times": {"this_property": ["r²SCAN single point with independent-particle optics (8 atoms, 512 k-points, 147 bands, k·p interpolation between the k-points): 4.1 min on 4 vCPUs (Intel Xeon)."]}}